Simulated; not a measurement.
{"formula": "BaPtCu2", "space_group": "R3m", "property": "electric field gradients and quadrupole couplings", "method": {"name": "r²SCAN", "program": "dft", "known_error": "These runs use's own PAW data, which differ from the ground state's."}, "notes": ["The gradients are for atoms at rest. Vzz is the tensor's principal value of largest size. A coupling is the size of eQVzz/h, for the isotope's tabulated quadrupole moment Q (Stone, IAEA, INDC(NDS)-0833, 2021). A site's number counts its element's sites in the structure's order.", "Spin–orbit coupling is left out, which can move the gradients at and beside Pt. In our tests it moved some heavy elements' by next to nothing, and Bi's in Bi₂Se₃ by over half.", "At Ba, Cu1 and Cu2, a coarser mesh of k-points may change the gradient by up to a quarter, or by 0.04 × 10²¹ V/m² where it is small.", "We haven't compared a gradient at Pt with measurement, so the known error doesn't cover it."], "structure": {"cell": {"a": 4.351, "c": 16.334}, "sites": [["Ba", "3a", 0, 0, 0], ["Pt", "3a", 0, 0, 0.1898], ["Cu", "3a", 0, 0, 0.5051], ["Cu", "3a", 0, 0, 0.818]], "relaxed_in": "r²SCAN", "starting_structure": "a calculated one from the Alexandria database"}, "values": {"sites": {"Ba": {"Vzz_1e21_V_per_m2": -15.7, "asymmetry": 0.0, "isotope": "137Ba", "quadrupole_coupling_size_MHz": 89.8, "highest_NQR_line_MHz": 44.9}, "Pt": {"Vzz_1e21_V_per_m2": 31.3, "asymmetry": 0.0, "Vzz_axis": "along c"}, "Cu1": {"Vzz_1e21_V_per_m2": 5.89, "asymmetry": 0.0, "isotope": "63Cu", "quadrupole_coupling_size_MHz": 31.4, "highest_NQR_line_MHz": 15.7}, "Cu2": {"Vzz_1e21_V_per_m2": 7.79, "asymmetry": 0.0, "isotope": "63Cu", "quadrupole_coupling_size_MHz": 41.4, "highest_NQR_line_MHz": 20.7}}}, "ground_state": {"method": "r²SCAN", "program": "dft", "energy_above_hull_meV_per_atom": 80, "magnetic_order": "none"}, "notes_on_the_results": {"notes": ["By Löwdin's projections in the DFT code, Pt's d orbitals hold 9.23 electrons, and dxy + dx²−y² − (dxz + dyz)/2 − dz² is −0.07, with z along the axis of Vzz. These counts move charge from anions to cations, so they compare only between sites with like neighbours, and to about 0.03 electron. A positive imbalance makes Vzz more positive, but uneven p orbitals, which aren't counted, often outweigh it.", "The gradient at Pt is what is left of large parts that cancel."]}, "run_times": {"this_property": ["r²SCAN single point with electric field gradients (4 atoms, 12,544 k-points): 5.0 min on 4 vCPUs (Intel Xeon).", "r²SCAN single point with electric field gradients on a coarser k-mesh as a check (4 atoms, 5,324 k-points): 2.8 min on 4 vCPUs (Intel Xeon).", "r²SCAN single point (4 atoms, 2,560 k-points): 48 s on 4 vCPUs (Intel Xeon).", "Together these used 34 vCPU-minutes."]}}